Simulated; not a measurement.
{"formula": "Ti5Ga2P2", "space_group": "Cmce", "property": "plasma frequency and Fermi velocity", "method": {"name": "r²SCAN", "program": "The DFT code and BoltzTraP2 26.3.1", "known_error": "In our tests on 28 metals, its plasma frequencies missed the measured ones by 13% in the median and were mostly too high, most of all in the magnets Fe and FeSn, at 1.7 and 2.6 times the measured."}, "notes": ["BoltzTraP2 interpolated the bands from 13743 irreducible k-points. The sums over the Fermi surface are at 300 K, without spin–orbit coupling. The plasma frequency is Drude's, unscreened. All electrons are taken to have one mean free path λ, which isn't calculated. Correlations that make electrons heavier are left out."], "structure": {"cell": {"a": 12.77, "b": 6.658, "c": 6.54}, "sites": [["Ti", "4a", 0, 0, 0], ["Ti", "16g", 0.124, 0.1679, 0.3337], ["Ga", "8d", 0.2131, 0, 0], ["P", "8f", 0, 0.1324, 0.6342]], "relaxed_in": "r²SCAN", "starting_structure": "a calculated one from the Alexandria database"}, "values": {"plasma_frequency_eV": 2.19, "rms_fermi_velocity_1e5_m_per_s": 1.83, "resistivity_times_mean_free_path_1e-16_ohm_m2": 21.1, "lowest_plasma_frequency_eV": 1.75, "highest_plasma_frequency_eV": 2.51, "resistivity_times_mean_free_path_along_best_axis_1e-16_ohm_m2": 16.9, "resistivity_times_mean_free_path_along_worst_axis_1e-16_ohm_m2": 29.7}, "ground_state": {"method": "r²SCAN", "program": "dft", "energy_above_hull_meV_per_atom": 88, "magnetic_order": "none"}, "notes_on_the_results": {"notes": ["The plasma frequency is 2.51 eV along b, 2.25 along c and 1.75 along a, with a root mean square of 2.19. On their own k-mesh, these sums have 0.85 states per eV and atom at the Fermi level.", "The resistivity times λ is 16.9 × 10⁻¹⁶ Ω m² along b, 20.3 along c and 29.7 along a, with a harmonic mean of 21.1."]}, "run_times": {"this_property": ["r²SCAN single point with band energies, 27 runs (18 atoms, 180 k-points): from 18 s (bands at 320 k-points) to 2.2 min (bands at 1,375 k-points) on 16 vCPUs, summing to 33 min.", "BoltzTraP2, band interpolation and Boltzmann transport, 5 runs (18 atoms, 9 bands): from 3 s (58 irreducible k-points) to 35 s (2,276 irreducible k-points) on 4 vCPUs (AMD EPYC), summing to 54 s.", "BoltzTraP2, band interpolation and Boltzmann transport, 2 runs (18 atoms, 9 bands): 2.8 min (6,552 irreducible k-points) and 12 min (13,743 irreducible k-points) on 32 vCPUs.", "Together these used 17 vCPU-hours."]}}